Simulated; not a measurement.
{"material": "amorphous SiO₂/largely crystalline HfO₂ with an oxide layer of 75% B and 25% Ag", "family": "dipole layers between amorphous silica and largely crystalline hafnia", "design": {"dopant": "Ag", "codopant": "B", "share": 75}, "added_cations_1e14_per_cm2": {"Ag": 1.81, "B": 5.44}, "method": "Learned potentials made this structure. NEP89 quenched the two films, and PET-MAD relaxed them, and then, with every mass set to 25 u, melted the middle of the stack at 5000 K, held it at 3200 K for 4.5 ps, cooled it to 1400 K in 9 ps and then to 100 K, and relaxed it. r²SCAN at 500 eV (PAW, Γ point, dipole correction) then relaxed it for up to 12 steps, towards 0.12 eV/Å. Atoms tagged 0 stayed where the potentials put them, and those tagged 2 moved as one body. The undoped stacks' and crystalline oxides' values were calculated beforehand in the DFT code, with the same PAW files. A threshold shift is the vacuum step of a blank, which is the same stack with a layer of HfO₂, less this stack's.", "check_against_measurements": "This method missed its check: for six elements, differences between mean shifts were 0.32 V off, where 0.25 was allowed and predicting no change gives 0.44. That supports a large change's direction, and not its size. The other quantities are unchecked. No measured shift was compared for Ag. No measured shift was compared for B.", "limits": "There is no silicon channel, gate metal or fixed charge, and the layer was put at the interface by hand. The potentials have no explicit long-range electrostatics. PET-MAD's energies favour large dipoles more than r²SCAN's do, so it probably exaggerates differences between layers. The slab's free faces can set its gap. The melt's height is fixed by an assumed volume for each oxide, which the added thickness mostly repeats.", "note": "This is one small glass. Its step scatters from glass to glass by 0.6 to 1.2 V, depending on the layer, so only the mean of many is a prediction. A state's shares are as the DFT code divides it among the atoms, and another division would give other shares.", "zero_of_the_shifts": "The blank only adds HfO₂ to HfO₂, which should shift nothing, yet its vacuum step lies 0.26 ± 0.05 V from that of the stack with no layer, for an unknown cause. So the zero of these shifts is unsure by about that much, and those from the blank were mostly more negative than the measured ones.", "threshold_shift_of_all_cells_V": {"mean": -0.613, "standard_error": 0.095, "cells": 127, "mean_from_the_stack_with_no_layer": -0.352}, "r2SCAN": {"vacuum_step_hafnia_less_silica_eV": -2.558, "slab_gap_eV": 3.191, "highest_filled_state_shares": {"O": 0.65, "Si": 0.02, "Hf": 0.0, "B": 0.01, "Ag": 0.31}, "lowest_empty_state_shares": {"O": 0.38, "Si": 0.01, "Hf": 0.08, "B": 0.02, "Ag": 0.51}, "threshold_shift_V": 1.583, "largest_force_left_eV_per_angstrom": 0.101, "dopants": {"Ag": {"effective_coordination_number": 2.89, "oxygen_bond_angstrom": 2.375, "share_of_its_oxygens_on_Si": 0.33, "share_of_its_oxygens_on_Hf": 0.67}, "B": {"effective_coordination_number": 2.99, "oxygen_bond_angstrom": 1.374, "share_of_its_oxygens_on_Si": 0.44, "share_of_its_oxygens_on_Hf": 0.44}}, "Si_O_Si_bridges": 43, "oxygens_on_one_Si": 11, "O_O_bonds": 0}, "structure_from_the_learned_potentials": {"cell_angstrom": [10.5, 10.5, 29.0], "elements": "O O O O O O Si O Si Si Si O O O O O Si Si Si O O O O O O Si Si Si O O O Si O O O O Si O O O O Si O O O O Si Si O O Si Si O O Si O O O O O Si Si Si Si O O O Si O O O Si O O Hf O O Hf O Hf O O O Hf O Hf O O O O Hf O Hf Hf Hf Hf O O O O O O Hf O O O Hf O Hf O O O O Hf O O Hf Hf O O O Hf O O Hf O Hf O O O Hf Hf O O O Hf Hf O O O O Hf O O O O B Ag B O B O Ag B B O O O B O O O", "tags": "101110011011010001010010011000100001011110010000100011110011111001010101211122122221221112212111211211222111121122221212211221122111221221112221111111111111111111", "positions_angstrom": [[1.285, 2.28, 11.457], [5.072, 6.774, 6.762], [8.086, 6.176, 12.239], [8.258, 8.314, 16.3], [4.261, 0.029, 13.255], [7.881, 7.636, 6.424], [1.552, 8.604, 6.767], [6.112, 8.41, 11.028], [2.992, 5.75, 9.959], [4.148, 9.952, 6.599], [0.296, 0.981, 11.685], [3.83, 7.037, 10.463], [2.979, 3.093, 6.669], [2.841, 4.452, 10.965], [3.766, 5.393, 8.491], [9.77, 1.144, 8.856], [4.413, 2.364, 6.9], [4.645, 1.065, 12.037], [8.202, 1.289, 9.26], [5.692, 5.747, 11.506], [1.189, 4.68, 8.25], [5.832, 3.13, 6.592], [1.866, 0.451, 17.964], [2.469, 7.542, 7.631], [9.342, 5.638, 5.703], [5.05, 7.25, 11.48], [2.476, 3.249, 12.03], [9.357, 4.074, 6.15], [6.7, 7.83, 8.616], [0.802, 9.751, 7.63], [1.499, 6.405, 9.878], [0.252, 5.694, 9.112], [4.373, 0.968, 6.052], [9.897, 6.681, 8.111], [2.63, 5.498, 6.168], [8.652, 7.96, 10.368], [3.447, 0.871, 9.053], [6.268, 1.265, 12.133], [0.565, 10.358, 10.491], [7.255, 3.698, 12.364], [10.244, 7.322, 12.39], [7.42, 2.819, 6.872], [1.883, 1.278, 8.87], [4.434, 7.675, 12.905], [0.444, 3.66, 6.062], [4.423, 2.023, 8.488], [1.805, 4.212, 6.794], [0.62, 0.262, 8.87], [7.695, 2.357, 10.316], [3.784, 10.035, 8.192], [9.432, 7.019, 6.571], [6.34, 7.835, 7.038], [3.88, 2.485, 12.337], [9.711, 5.476, 10.336], [7.268, 8.685, 9.9], [1.253, 4.916, 15.801], [8.34, 2.939, 5.464], [7.462, 1.465, 7.805], [2.469, 6.384, 17.322], [3.971, 0.598, 10.596], [6.833, 5.227, 12.52], [9.21, 6.742, 11.257], [0.706, 4.181, 14.432], [3.541, 6.37, 7.216], [8.438, 3.956, 7.548], [7.632, 10.247, 9.667], [2.795, 9.296, 5.894], [7.702, 2.138, 12.018], [5.598, 9.187, 6.474], [0.736, 0.335, 13.094], [0.24, 7.899, 6.027], [0.75, 9.929, 14.401], [8.036, 3.102, 21.518], [1.793, 8.718, 14.181], [9.028, 4.88, 17.838], [3.092, 9.622, 16.363], [8.035, 10.103, 21.518], [4.197, 1.349, 22.015], [10.418, 3.22, 17.918], [1.532, 6.598, 23.11], [8.079, 1.351, 23.475], [0.064, 6.6, 21.716], [0.063, 3.099, 21.718], [9.062, 1.608, 18.131], [2.826, 4.848, 23.486], [1.532, 3.098, 23.111], [1.22, 0.367, 15.673], [5.379, 9.786, 17.749], [9.741, 10.072, 18.155], [8.079, 4.85, 23.473], [6.786, 3.097, 23.105], [9.738, 9.469, 14.821], [9.449, 4.849, 22.003], [6.087, 2.933, 19.467], [1.312, 6.701, 19.118], [5.998, 10.122, 19.579], [0.386, 1.348, 23.531], [10.321, 8.259, 19.851], [9.521, 7.11, 14.714], [5.639, 1.347, 23.536], [2.251, 8.474, 18.885], [7.349, 1.05, 19.092], [1.532, 10.097, 23.111], [0.385, 4.849, 23.532], [2.785, 6.602, 21.529], [7.362, 8.586, 19.438], [0.839, 3.429, 19.693], [7.87, 3.354, 18.519], [3.756, 8.899, 14.244], [0.062, 10.098, 21.72], [9.241, 1.417, 11.872], [4.875, 1.322, 19.996], [5.31, 10.098, 21.723], [6.786, 6.597, 23.104], [2.826, 1.351, 23.487], [5.639, 8.347, 23.536], [4.051, 8.264, 17.64], [9.449, 1.348, 22.003], [10.408, 1.412, 19.868], [2.784, 3.103, 21.528], [8.036, 6.602, 21.518], [6.234, 6.705, 19.684], [2.057, 4.922, 19.557], [2.827, 8.35, 23.485], [4.198, 8.348, 22.013], [7.973, 6.297, 18.796], [6.141, 6.12, 15.876], [5.639, 4.848, 23.536], [8.078, 8.35, 23.472], [10.297, 6.607, 17.808], [0.86, 10.036, 19.416], [8.897, 8.125, 18.254], [0.385, 8.347, 23.533], [5.31, 3.098, 21.723], [10.458, 5.314, 13.581], [6.786, 10.097, 23.105], [9.45, 8.348, 22.003], [6.347, 5.613, 14.007], [5.009, 3.005, 17.846], [5.443, 6.721, 17.846], [5.31, 6.597, 21.721], [4.197, 4.848, 22.015], [2.784, 10.104, 21.529], [5.547, 4.824, 19.986], [8.717, 1.676, 16.156], [1.96, 3.731, 13.513], [2.077, 0.002, 16.678], [6.936, 0.125, 16.262], [2.262, 5.15, 16.711], [4.771, 8.3, 19.863], [9.171, 8.305, 15.248], [5.01, 4.49, 16.014], [6.291, 3.012, 14.873], [10.095, 6.622, 13.566], [8.98, 2.224, 14.881], [8.019, 1.972, 13.938], [2.992, 4.045, 17.123], [7.86, 5.255, 16.334], [4.34, 3.852, 17.034], [4.806, 7.822, 15.677], [10.134, 2.984, 14.731], [9.925, 4.774, 19.923]]}, "structure_after_r2SCAN": {"cell_angstrom": [10.5, 10.5, 29.0], "elements": "O O O O O O Si O Si Si Si O O O O O Si Si Si O O O O O O Si Si Si O O O Si O O O O Si O O O O Si O O O O Si Si O O Si Si O O Si O O O O O Si Si Si Si O O O Si O O O Si O O Hf O O Hf O Hf O O O Hf O Hf O O O O Hf O Hf Hf Hf Hf O O O O O O Hf O O O Hf O Hf O O O O Hf O O Hf Hf O O O Hf O O Hf O Hf O O O Hf Hf O O O Hf Hf O O O O Hf O O O O B Ag B O B O Ag B B O O O B O O O", "tags": "101110011011010001010010011000100001011110010000100011110011111001010101211122122221221112212111211211222111121122221212211221122111221221112221111111111111111111", "positions_angstrom": [[1.394, 2.294, 11.393], [5.072, 6.774, 6.762], [8.194, 6.2, 12.289], [8.485, 8.244, 16.184], [4.395, -0.011, 13.202], [7.881, 7.636, 6.424], [1.552, 8.604, 6.767], [6.127, 8.456, 11.009], [3.008, 5.758, 9.946], [4.148, 9.952, 6.599], [0.388, 1.013, 11.635], [3.858, 7.048, 10.422], [2.979, 3.093, 6.669], [2.924, 4.47, 10.968], [3.766, 5.393, 8.491], [9.77, 1.144, 8.856], [4.413, 2.364, 6.9], [4.741, 1.036, 11.979], [8.202, 1.289, 9.26], [5.853, 5.778, 11.327], [1.189, 4.68, 8.25], [5.832, 3.13, 6.592], [2.194, 0.404, 17.841], [2.469, 7.542, 7.631], [9.342, 5.638, 5.703], [5.115, 7.235, 11.39], [2.598, 3.228, 11.982], [9.357, 4.074, 6.15], [6.7, 7.83, 8.616], [0.802, 9.751, 7.63], [1.506, 6.392, 9.887], [0.252, 5.694, 9.112], [4.373, 0.968, 6.052], [9.897, 6.681, 8.111], [2.63, 5.498, 6.168], [8.657, 7.966, 10.354], [3.447, 0.871, 9.053], [6.36, 1.25, 12.083], [0.609, 10.349, 10.482], [7.362, 3.706, 12.311], [10.348, 7.378, 12.285], [7.42, 2.819, 6.872], [1.883, 1.278, 8.87], [4.518, 7.57, 12.842], [0.444, 3.66, 6.062], [4.423, 2.023, 8.488], [1.805, 4.212, 6.794], [0.62, 0.262, 8.87], [7.732, 2.387, 10.29], [3.784, 10.035, 8.192], [9.432, 7.019, 6.571], [6.34, 7.835, 7.038], [4.006, 2.468, 12.278], [9.709, 5.473, 10.33], [7.283, 8.696, 9.88], [1.363, 4.851, 15.724], [8.34, 2.939, 5.464], [7.462, 1.465, 7.805], [2.716, 6.255, 17.166], [4.01, 0.568, 10.578], [6.926, 5.232, 12.4], [9.255, 6.767, 11.234], [0.852, 4.175, 14.313], [3.541, 6.37, 7.216], [8.438, 3.956, 7.548], [7.644, 10.256, 9.67], [2.795, 9.296, 5.894], [7.79, 2.14, 11.969], [5.598, 9.187, 6.474], [0.848, 0.413, 13.059], [0.24, 7.899, 6.027], [0.915, 9.934, 14.301], [8.616, 2.992, 21.321], [1.925, 8.707, 14.044], [9.328, 4.785, 17.566], [3.308, 9.53, 16.22], [8.615, 9.993, 21.322], [4.777, 1.239, 21.818], [10.711, 3.1, 17.691], [2.112, 6.488, 22.913], [8.659, 1.241, 23.278], [0.644, 6.49, 21.519], [0.643, 2.989, 21.521], [9.384, 1.493, 17.913], [3.406, 4.738, 23.289], [2.112, 2.988, 22.914], [1.433, 0.326, 15.591], [5.642, 9.668, 17.52], [10.076, 9.952, 17.957], [8.659, 4.74, 23.276], [7.366, 2.987, 22.908], [9.907, 9.462, 14.72], [10.029, 4.739, 21.806], [6.402, 2.831, 19.214], [1.58, 6.552, 18.987], [6.317, 10.014, 19.316], [0.966, 1.238, 23.334], [10.618, 8.15, 19.69], [9.822, 7.085, 14.635], [6.22, 1.237, 23.339], [2.516, 8.346, 18.728], [7.657, 0.934, 18.825], [2.112, 9.987, 22.914], [0.965, 4.739, 23.335], [3.366, 6.492, 21.332], [7.67, 8.472, 19.268], [1.218, 3.293, 19.41], [8.19, 3.263, 18.315], [3.893, 8.838, 14.141], [0.642, 9.988, 21.522], [9.34, 1.456, 11.794], [5.248, 1.214, 19.79], [5.89, 9.988, 21.526], [7.366, 6.487, 22.907], [3.407, 1.241, 23.29], [6.219, 8.237, 23.339], [4.296, 8.155, 17.477], [10.029, 1.238, 21.806], [10.741, 1.308, 19.676], [3.364, 2.993, 21.331], [8.617, 6.492, 21.321], [6.552, 6.593, 19.441], [2.418, 4.803, 19.379], [3.407, 8.24, 23.288], [4.779, 8.238, 21.816], [8.276, 6.168, 18.576], [6.333, 6.032, 15.718], [6.219, 4.738, 23.339], [8.658, 8.24, 23.276], [10.583, 6.518, 17.644], [1.168, 9.918, 19.227], [9.201, 8.017, 18.09], [0.965, 8.237, 23.336], [5.89, 2.988, 21.526], [10.774, 5.361, 13.398], [7.366, 9.987, 22.908], [10.03, 8.238, 21.806], [6.336, 5.552, 13.859], [5.196, 2.904, 17.688], [5.68, 6.604, 17.675], [5.891, 6.487, 21.524], [4.777, 4.738, 21.818], [3.364, 9.994, 21.332], [5.861, 4.709, 19.775], [8.949, 1.599, 15.982], [2.126, 3.635, 13.497], [2.331, -0.056, 16.549], [7.143, 0.059, 15.966], [2.446, 5.038, 16.562], [5.113, 8.204, 19.67], [9.403, 8.269, 15.137], [5.175, 4.427, 15.898], [6.287, 2.898, 14.656], [10.344, 6.645, 13.445], [9.104, 2.219, 14.733], [8.113, 1.936, 13.833], [3.148, 3.895, 16.931], [8.09, 5.16, 16.121], [4.509, 3.748, 16.883], [5.0, 7.73, 15.539], [10.18, 3.07, 14.565], [10.354, 4.688, 19.691]]}, "run_times": ["melt and quench of 2 cells with the learned potential PET-MAD, 64 runs (162 atoms): 2,825 to 5,617 s each on 4 vCPUs (AMD EPYC, Intel Xeon).", "r²SCAN relaxation, 127 runs (162 atoms): 125 to 1,172 s each on 16 vCPUs (AMD EPYC, Intel Xeon).", "HSE06 single point, 4 runs (162 atoms): 470 to 717 s each on 16 vCPUs (AMD EPYC, Intel Xeon)."]}